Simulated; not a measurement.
{"formula": "ScZnIn", "space_group": "P6_3mc", "property": "Bader charges", "method": {"name": "r²SCAN, with Bader's analysis of the density", "program": "our DFT code", "known_error": "In our tests on over 100 crystals, our DFT code's and VASP's mean charges of an element differed by 0.01 e in the median, and by about 0.3 e at most, in perchlorates, where our DFT code's match a calculation with all the electrons."}, "notes": ["A Bader charge is not an oxidation state: in a salt it's usually smaller, and in an alloy it also counts how the atoms share the space.", "Our own script averages the atoms' charges, and gives any maximum of the density on a bond between two like atoms of a non-metal or metalloid to those atoms.", "Electrons between the atoms, as in an electride, count as an atom's unless the density has a maximum there."], "structure": {"cell": {"a": 4.492, "c": 6.896}, "sites": [["Sc", "2a", 0, 0, 0], ["Zn", "2b", "1/3", "2/3", 0.1873], ["In", "2b", "1/3", "2/3", 0.7759]], "relaxed_in": "r²SCAN", "starting_structure": "a calculated one, made by putting other elements into a structure from the Materials Project or the Crystallography Open Database and relaxing it with the learned potential PET-OMat"}, "values": {"mean_charges_e": {"Sc": 1.47, "Zn": -0.64, "In": -0.83}, "mean_basin_volumes_Å3": {"Sc": 12.9, "Zn": 20.2, "In": 27.2}}, "ground_state": {"method": "r²SCAN", "program": "our DFT code", "energy_above_hull_meV_per_atom": 0, "magnetic_order": "none"}, "run_times": {"this_property": ["Our DFT code, r²SCAN single point with Bader charges (6 atoms, 847 k-points): 16 s on 4 vCPUs (AMD EPYC)."]}}